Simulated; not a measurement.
{"formula": "MgCdSi2P4", "space_group": "I-4", "property": "point defect", "of": {"defect": "C on P's site"}, "method": {"name": "r²SCAN supercell at one k-point, searched from several starting structures in PBEsol, corrected for its size, and set against HSE06's band edges", "program": "VASP 6.6.1, with our DFT code for the band edges and the permittivity, and pydefect 0.10.1 for the correction", "known_error": "Twenty-four acceptors' levels were 0.26 eV from measured ones on average, and mostly too deep, and localised holes were up to 0.8 eV too deep; formation energies were 0.5 eV off for Schottky and Frenkel pairs, nearly all in halides, and a like calculation of neutral oxygen vacancies was 0.8 eV off."}, "notes": ["Charges from +1 to −1 were calculated, in a supercell of 48 atoms whose images lie 10.4 Å apart. There, at one mean-value k-point, away from Γ, VASP relaxed six defect structures with PBEsol, and then, with r²SCAN, the best at each charge that the defect held. A relaxation stops, often at its first step in the second functional, once it is predicted to gain under 4 meV more in the first or 8 meV in the second, and that gain is counted. One that runs out of steps may have up to 50 meV left. The size correction (after Kumagai and Oba) uses a static permittivity of 10.9 to 11.1 by axis.", "Only the nearest neighbours are listed, so longer bonds may be left out.", "The remaining notes are on the crystal's structure and ground state.", "The gap in r²SCAN is typically 20 to 30% too narrow, by our tests."], "caution": "Some of these results are doubtful; see the notes after them.", "structure": {"cell": {"a": 5.702, "c": 10.355}, "sites": [["Mg", "2a", 0, 0, 0], ["Cd", "2c", 0, 0.5, 0.25], ["Si", "2b", 0, 0, 0.5], ["Si", "2d", 0, 0.5, 0.75], ["P", "8g", 0.2056, 0.253, 0.6231]], "relaxed_in": "r²SCAN", "starting_structure": "a calculated one from the Open Quantum Materials Database"}, "values": {"host_band_gap_eV": 2.11, "stable_charges": [0, -1], "further_charges_may_be_stable": true, "transition_levels": [{"charges": "0/-1", "above_valence_band_eV": 0.28, "below_conduction_band_eV": 1.83}], "formation_energy_with_fermi_level_at_valence_band_top_eV": {"0": 2.88, "-1": 3.16}, "formation_energy_with_fermi_level_in_mid_gap_eV": 2.1, "growth_for_these_energies": {"favours_the_defect": "most", "chemical_potentials_from_elements_at_0_K_eV": {"C": -0.1, "P": -0.19}, "in_equilibrium_with": ["solid CdSiP₂ from the Materials Project", "solid SiC from the Materials Project", "solid Mg₃P₂ from the Materials Project", "solid MgP₄ from the Materials Project"]}, "unpaired_electrons": {"0": 1, "-1": 0}}, "ground_state": {"method": "r²SCAN", "program": "our DFT code", "energy_above_hull_meV_per_atom": 0, "magnetic_order": "none"}, "notes_on_the_results": {"notes": ["Aligned by the mean electrostatic potential, HSE06's valence-band top lies 0.30 eV below r²SCAN's, and its conduction-band bottom 0.08 eV above r²SCAN's, whose gap is 1.73 eV with the supercell's settings. Unless it is said below, a deep level stays put while those edges move, so its depth changes by that edge's shift.", "At the level (0/−1) the hole is localised on a single C (one with 1 Cd, 1 Mg and 2 Si neighbours), though it is at the point of spreading. Its energy is taken from the orbital that it empties, in the distorted cell with that orbital filled, since r²SCAN would spread it out, and moves with the valence-band top from r²SCAN to HSE06. In our tests holes that spread this far over their neighbours came out 0.2 to 0.3 eV too deep in a cell of the usual size. So this acceptor may really be shallow. It isn't known whether the defect can turn positive, since no starting structure put a second hole into the first one's distortion.", "At a charge of −1, it has 2 Si at 1.85 Å, 1 Mg at 2.21 Å and 1 Cd at 2.32 Å, where P had 2 Si at 2.25 Å, 1 Mg at 2.54 Å and 1 Cd at 2.57 Å. At a charge of 0 the defect has the localised hole. 27% of its orbital is on one C, with 16% in all on two P and 8% on one Cd nearby. The C's 2 bonds to Si, of 1.85 Å, lengthen by 0.03 Å, its bond to Mg, of 2.21 Å, lengthens by 0.05 Å, and its bond to Cd, of 2.32 Å, lengthens by 0.18 Å.", "The following capture's numbers are only for information, and aren't settled, since the carrier is loosely trapped, and in GaN such a one's emission came out 0.8 eV too low. At a charge of 0 the defect can capture an electron from the conduction-band bottom, which frees 1.83 eV. The atoms then move, by 1.7 amu^½ Å in mass-weighted distance, and give 0.18 eV to phonons, so the emission peaks at 1.65 eV. Of that relaxation, 0.05 eV is the correction for the cell's size, mostly for the ions' polarisation beyond it. The motion and its forces are only those within the cell. By the forces that set off that motion, the phonons' mean energy is 40 meV, and so the Huang–Rhys factor is 4.5. That makes the band 0.20 eV wide at half its height in the cold, and 0.25 eV at 300 K. The two states' parabolas cross 3.7 eV up, which is the classical barrier to capture without light. Any error in HSE06's gap passes into these energies."]}, "run_times": {"this_property": ["Our DFT code, r²SCAN single point (8 atoms, 4×4×4 k-mesh): 4 s on 4 vCPUs (AMD EPYC 9R05).", "Our DFT code, HSE06 single point with band energies (8 atoms, 4×4×4 k-mesh, bands at 2 k-points): 31 s on 16 vCPUs (AMD EPYC).", "Our DFT code, r²SCAN single point with band energies (8 atoms, 5×5×5 k-mesh, bands at 4 k-points): 8 s on 4 vCPUs (Intel Xeon 6975P-C).", "Our DFT code, r²SCAN DFPT Γ-point phonons, permittivity and Born charges with their ground state (8 atoms, 5×5×5 k-mesh, further k-points of its own for the field's response): 2.2 min on 4 vCPUs (Intel Xeon Platinum 8488C).", "pydefect, finite-size charge corrections, 14 runs: 2 to 3 s each on 4 vCPUs, summing to 31 s.", "Its runs, timed or not, include those on the perfect crystal, and any on an element, but not those behind its hull of competing phases."]}}